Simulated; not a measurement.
{"formula": "FePd6Sn", "space_group": "P4/mmm", "property": "orbital make-up of the electronic states", "method": {"name": "r²SCAN, with Löwdin's projections of the states", "program": "our DFT code", "known_error": "In our tests on 61 crystals, our DFT code and VASP agreed within 0.05 eV on a centre and 1 point on a share nine times in ten, but another choice of orbitals often changes a share by 10 to 60% of itself, and typically moves a centre by 0.1 eV, or by 0.3 for an early metal's d and 0.7 for a metal's p."}, "notes": ["Our DFT code projects the states on free atoms' orbitals, made orthogonal by Löwdin's method, and our own script averages over energy, so counts and shares are approximate.", "A shell's centre is the mean energy of the middle 80% of its filled states, over all its element's atoms, and its marks are the means around their 10% and 90% points. Its count includes its share of the bonds, so a formally empty shell has one too.", "Energies are from the Fermi level, and states are counted down to −12 eV, or −17 for Sn 5s and Sn 5p. A shell may have gaps between its marks, so its centre is a mean and needn't be a level. Weight in a distant band can pull a mark far out, and the centre too.", "Densities of states are of both spins, and are converged to about 5%, except beside narrow peaks and in dips. Those at the Fermi level are averaged over about 0.1 eV, so beside a steep edge they take in its tail.", "The rest of the states lies in shells that aren't named, such as most elements' outer s, or in no orbital, as between the atoms. Most metals' empty p shells aren't projected on, so their neighbours' counts and shares take in part of that weight.", "These states are calculated without spin–orbit coupling, which would split Sn 5p.", "The remaining notes are on the crystal's structure and ground state.", "r²SCAN puts the magnetic metals Cr, Fe and Co too low in energy beside many of their compounds, so one that has been made can seem unstable, most of all where that element is among its competing phases.", "r²SCAN can give a metal moments that are too large, or that the real one lacks, and can choose the wrong order."], "structure": {"cell": {"a": 3.95, "c": 7.805}, "sites": [["Fe", "1a", 0, 0, 0], ["Pd", "1c", 0.5, 0.5, 0], ["Pd", "1d", 0.5, 0.5, 0.5], ["Pd", "4i", 0, 0.5, 0.2394], ["Sn", "1b", 0, 0, 0.5]], "relaxed_in": "r²SCAN", "starting_structure": "a calculated one from the Alexandria database"}, "values": {"filled_shells": {"Fe 3d": {"electrons_per_atom": 6.3, "centre_eV": -4.11, "lower_mark_eV": -5.4, "upper_mark_eV": -1.3}, "Pd 4d": {"electrons_per_atom": 9.3, "centre_eV": -2.8, "lower_mark_eV": -4.8, "upper_mark_eV": -0.9}, "Sn 5s": {"electrons_per_atom": 1.4, "centre_eV": -7.68, "lower_mark_eV": -9.6, "upper_mark_eV": -1.0}, "Sn 5p": {"electrons_per_atom": 2.4, "centre_eV": -4.23, "lower_mark_eV": -6.0, "upper_mark_eV": -1.2}}, "states_at_the_fermi_level_per_eV_per_atom": 0.55, "mean_states_per_eV_per_atom_in_ranges_from_the_fermi_level": {"−1.5 to 0 eV": 1.14, "−0.3 to 0 eV": 0.73, "0 to 0.3 eV": 0.34, "0 to 1.5 eV": 0.57}, "shares_at_the_fermi_level_percent": {"Pd 4d": 71, "Fe 3d": 8, "Sn 5p": 5, "Sn 5s": 1, "the rest": 14}, "states_at_the_fermi_level_per_eV_per_atom_of_its_element": {"Fe 3d": 0.37, "Pd 4d": 0.53, "Sn 5s": 0.061, "Sn 5p": 0.23}}, "ground_state": {"method": "r²SCAN", "program": "our DFT code", "energy_above_hull_meV_per_atom": 20, "magnetic_order": "antiferromagnetic"}, "notes_on_the_results": {"notes": ["Within 1.5 eV of the Fermi level the density of states, per eV and atom and averaged over about 0.1 eV, is highest (1.89) at the lower end of that range. Within 1.5 eV of the Fermi level it is lowest (0.26) at +0.20 eV."]}, "run_times": {"this_property": ["Our DFT code, r²SCAN single point with density of states (16 atoms, 243 k-points, 1,445-point k-mesh for the density of states, spin-polarised): 34 s on 16 vCPUs (AMD EPYC)."]}}